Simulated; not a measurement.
{"formula": "TiTaCo", "space_group": "Fddd", "property": "relaxed structure and formation energy", "method": {"name": "r²SCAN", "program": "dft", "known_error": "On alloys and other crystals with few anions or none in our tests, it missed measured formation enthalpies by 0.05 eV per atom and volumes by 1.5% on average. Its competing phases and elements may have used any of our builds. Put on one zero, their energies agreed within 0.13 meV per atom in nine of ten, but about one magnetic run in fifty ended in another state."}, "notes": ["A learned potential took the relaxation's first steps, and DFT finished it. No distortion of lower symmetry was looked for, except any that an order of spins or orbitals brings, so the crystal may be unstable against one.", "The values with spin–orbit coupling rest on a further run, with no atom moved and the spins started along c. All the others leave it out.", "The hull is built from a list of measured and predicted phases of these elements, in the same method. Most of those were relaxed by a learned potential and then loosely by DFT, which in a few left the potential's cell as it was.", "In our tests the cohesive energies of 22 transition metals missed by 0.4 eV per atom on average, and a compound carries its elements' errors in proportion.", "The states at the Fermi level are averaged over about 0.1 eV.", "The formation energy is relative to ω-Ti (lower in r²SCAN than its usual form), bcc Ta and ferromagnetic fcc Co (lower in r²SCAN than its usual form).", "r²SCAN puts the magnetic metals Cr, Fe and Co too low in energy beside many of their compounds, so one that has been made can seem unstable, most of all where that element is among its competing phases. In our tests, the formation energies of CoSb, Co₂P, Zr₂Co, HfCo₂, FeGe, FeSi and Cr₃Si lay about 0.1 to 0.2 eV per atom above measured ones, but those of Pt's alloys with Cr or Fe (CrPt₃, FePt, FePt₃ and Fe₃Pt) lay about as far below."], "caution": "Some of these results are doubtful; see the notes after them.", "values": {"formation_energy_eV_per_atom": -0.152, "energy_above_hull_meV_per_atom": 123, "cohesive_energy_eV_per_atom": 5.94, "band_gap_eV": 0.0, "states_at_fermi_level_per_eV_per_atom": 0.96, "unenhanced_sommerfeld_coefficient_mJ_per_K2_per_mol_of_atoms": 2.25, "density_g_per_cm3": 10.63, "volume_Å3_per_atom": 14.98, "magnetic_order": "ferromagnetic", "kind_of_order_is_decided_in_this_method": false, "net_moment_μB_per_formula_unit": 0.3, "formation_energy_with_spin_orbit_eV_per_atom": -0.158, "band_gap_with_spin_orbit_eV": 0.0, "states_at_fermi_level_with_spin_orbit_per_eV_per_atom": 0.97, "dimensions_of_bonding": 3, "is_polar": false, "nearest_neighbours_Å": {"Co–Co": 2.48, "Ti–Co": 2.52, "Ta–Co": 2.57}, "neighbours": {"Ti": "4 Co (2 at 2.52 and 2 at 2.60 Å), 3 Ti (1 at 2.79 and 2 at 2.90 Å) and 8 Ta (4 at 3.15, 2 at 3.20 and 2 at 3.21 Å)", "Ta": "4 Co (2 at 2.57 and 2 at 2.58 Å), 3 Ta (2 at 2.81 and 1 at 2.91 Å) and 8 Ti (4 at 3.15, 2 at 3.20 and 2 at 3.21 Å)", "Co": "2 Co at 2.48 Å, 4 Ti (2 at 2.52 and 2 at 2.60 Å) and 4 Ta (2 at 2.57 and 2 at 2.58 Å)"}, "lowest_mixture_of_other_formulas": [{"formula": "TiCo", "space_group": "Pm-3m", "share_of_atoms": 0.667, "formation_energy_eV_per_atom": -0.408, "structure_is_from": "the Materials Project"}, {"formula": "Ta", "space_group": "P-42_1m", "share_of_atoms": 0.333, "formation_energy_eV_per_atom": -0.01, "lies_below_the_elements_reference": true, "structure_is_from": "the Materials Project"}], "energy_above_that_mixture_meV_per_atom": 123}, "structure": {"origin_choice": 2, "cell": {"a": 4.832, "b": 8.683, "c": 17.14}, "sites": [["Ti", "16g", 0.125, 0.125, 0.0436], ["Ta", "16f", 0.125, 0.4573, 0.125], ["Co", "16g", 0.125, 0.125, 0.5012]], "relaxed_in": "r²SCAN", "before_relaxation": {"source": "a calculated one from the Alexandria database", "space_group": "Fddd", "origin_choice": 2, "cell": {"a": 4.839, "b": 8.672, "c": 17.354}, "sites": [["Ti", "16g", 0.125, 0.125, 0.0447], ["Ta", "16f", 0.125, 0.4566, 0.125], ["Co", "16g", 0.125, 0.125, 0.5016]]}}, "notes_on_the_results": {"notes": ["Another structure of this formula, one from Alexandria in space group Fmmm, lies 13 meV per atom below the crystal. That structure has a formation energy of −0.166 eV per atom and 14.9 Å³ per atom, and is listed with 6 atoms in its primitive cell. On its own mesh of k-points, that structure's gap is zero in r²SCAN.", "The magnetic order is undecided, since the lowest states are too close to rank with confidence. DFT often gives a metal weak moments that the real one lacks, so this one's may not be real."]}, "run_times": {"relaxation_and_ground_state": ["The learned potential PET-OMat, first guess at the structure, which DFT may not use (12 atoms): 7 s on 4 vCPUs (Intel Xeon).", "r²SCAN single point, 3 runs (12 atoms): from 19 s (160 k-points, light settings) to 29 s (160 k-points, spin-polarised, light settings) on 4 vCPUs (Intel Xeon), summing to 69 s.", "r²SCAN single point, 4 runs (12 atoms, spin-polarised): from 20 s (160 k-points, light settings) to 61 s (480 k-points) on 16 vCPUs (Intel Xeon), summing to 2.4 min.", "r²SCAN relaxation, 2 runs (12 atoms, spin-polarised): 59 s (320 k-points, 7 steps) and 76 s (480 k-points, 6 steps) on 16 vCPUs (Intel Xeon).", "r²SCAN single point, 2 runs (12 atoms, 160 k-points, spin-polarised, light settings): 4.3 to 5.1 min each on 4 vCPUs (Intel Xeon).", "r²SCAN single point, 4 runs (24 atoms, 80 k-points, spin-polarised, light settings): 90 s to 2.8 min each on 16 vCPUs (Intel Xeon), summing to 8.0 min.", "r²SCAN single point with band energies (12 atoms, 480 k-points, bands at 229 k-points, spin-polarised): 41 s on 16 vCPUs (Intel Xeon).", "r²SCAN single point with density of states (12 atoms, 96 k-points, 768-point k-mesh for the density of states, spin-polarised): 27 s on 16 vCPUs (Intel Xeon).", "r²SCAN+SOC single point with density of states (12 atoms, 96 k-points, 768-point k-mesh for the density of states): 1.9 min on 16 vCPUs (Intel Xeon).", "Together these used 4.9 vCPU-hours."]}}